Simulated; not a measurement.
{"formula": "Sr2HoMoO6", "space_group": "P2_1/c", "property": "lattice thermal conductivity", "of": {"temperature_K": 300}, "method": {"name": "the phonons' Boltzmann equation with three-phonon, four-phonon and isotope scattering but none by spins, and wave-like tunnelling between branches, on forces from r²SCAN+U", "program": "Our DFT code, phono3py 4.13 and FourPhonon 1.3, with our own scripts for the force constants", "known_error": "Our test against measurement left out runs that failed such a check."}, "notes": ["The crystal is taken as perfectly ordered, and any mixing of its elements on one kind of site, as in a solid solution, would usually lower the conductivity, and greatly if their masses differ widely.", "The forces are those of the ferromagnetic state that was calculated, at 0 K. Heat that the spins carry is left out, and so is their scattering of phonons. That scattering would lower the lattice's part, above all where the spins are disordered. In our test at 300 K, MnF₂, MnO and MnTe, and NiO and Fe₂O₃ with a U, came out at 0.7 to 1.4 times their measured conductivities, but Cr₂O₃ at 3.4 times.", "The 4f levels of Ho, which scatter phonons and hold heat in a real crystal, are left out.", "An element's sites are numbered in the order in which the structure lists them.", "Wavevectors q are in the reciprocal axes of the conventional cell.", "Our tests of these vibrations against measurement had no crystal with a partly filled 4f shell in the core.", "The remaining notes are on the crystal's structure and ground state.", "Ho is calculated as trivalent, with its 4f electrons held in the core, so their moment and levels are left out. Its PAW file is pslibrary's, regenerated with an added f projector that was set by agreement with VASP.", "The gap in r²SCAN+U may be too narrow, but a U on Mo or W can also open a gap in a crystal that is really a metal.", "r²SCAN+U can choose the wrong magnetic order, or give one to a crystal that really has none.", "A U can give moments to a compound with one d electron that really has none, as it does the metal SrVO₃, and VO₂, whose ions really pair."], "caution": "Some of these results are doubtful; see the notes after them.", "structure": {"cell": {"a": 5.764, "b": 5.803, "c": 10.098, "beta": 125.07}, "sites": [["Sr", "4e", 0.2524, 0.0351, 0.7476], ["Ho", "2a", 0, 0, 0], ["Mo", "2d", 0.5, 0, 0.5], ["O", "4e", 0.1906, 0.0194, 0.262], ["O", "4e", 0.2578, 0.6962, 0.0379], ["O", "4e", 0.3502, 0.2297, 0.0373]], "relaxed_in": "r²SCAN+U (U = 2.7 eV on Mo)", "starting_structure": "a calculated one from the Open Quantum Materials Database"}, "values": {"conductivity_W_per_m_K": null}, "ground_state": {"method": "r²SCAN+U", "program": "our DFT code", "energy_above_hull_meV_per_atom": 0, "magnetic_order_without_4f_moments": "ferromagnetic"}, "notes_on_the_results": {"notes": ["Those differ slightly, which adds to the error of any difference between the runs, and can by itself fail a check.", "The conductivity isn't settled, since the fitted force constants miss the cubic forces by 30.6%, where the limit is 25%. That is a failure of the fit, which in a magnet or a metal can come of the electrons changing their state as the atoms move.", "The solution itself came to 3.05 W/(m K), as a mean over directions. That and the figures below may be far off, and count as no values. The force constants were fitted to the forces in 66 randomly displaced supercells, with Born charges found by perturbation theory in our DFT code with PBEsol+U, on the crystal as relaxed in that, with a U of 4.38 eV on Mo.", "By direction, the solution came to 2.93 W/(m K) along a, 2.85 along b and 3.13 along c, and its principal values are 2.85, 2.91 and 3.38. The lowest lies along b.", "The heat capacity is 2.48 MJ/(m³ K). In displacements as large as classical thermal motion's, the cubic forces are 17% of the harmonic ones. The strongest bonds set that figure, which says little of a loosely held atom. Over all the modes, most of which carry little heat, the phonons' widths are on average 3.5% of their frequencies. Four-phonon collisions make 7% of the scattering of those that carry the heat.", "Half of the heat is carried by phonons below 59 cm⁻¹, and nine tenths below 162, in a spectrum that reaches 788. Half is carried by free paths of over 22 nm, in modes that hold 0.58% of the heat capacity. Half is carried by phonons that are faster than 2.7 km/s, and half by those that live longer than 7.8 ps. These medians follow whichever modes still carry the heat, so more scattering can raise them.", "By frequency, in steps of 50 cm⁻¹ from zero, the shares of the heat are 41, 32, 14, 5, 2 and 1%, with 4% above 300. By branch, counted from the lowest at each wavevector, the first 6 carry 22, 19, 25, 2, 2 and 1%, and the other 54 together 29%.", "These are the 8 modes with the largest shares of the heat on this mesh of 405 wavevectors, each with its number of equivalent wavevectors, its frequency, speed and lifetime, and their joint share: branch 3 at q = (1/9, 0, −1/45), ×2, 43 cm⁻¹, 5.7 km/s, 25 ps, 4.3%; branch 3 at q = (1/9, 0, −2/9), ×2, 47 cm⁻¹, 5.8 km/s, 20 ps, 3.8%; branch 3 at q = (0, 1/9, 0), ×2, 36 cm⁻¹, 5.5 km/s, 24 ps, 3.4%; branch 3 at q = (0, 1/9, 1/5), ×4, 61 cm⁻¹, 5.7 km/s, 11 ps, 3.1%; branch 3 at q = (0, 0, 1/5), ×2, 51 cm⁻¹, 6.0 km/s, 15 ps, 2.9%; branch 3 at q = (1/9, 1/9, −2/9), ×4, 61 cm⁻¹, 5.6 km/s, 9.6 ps, 2.7%; branch 3 at q = (1/9, 1/9, −1/45), ×4, 59 cm⁻¹, 5.7 km/s, 8.7 ps, 2.5%; branch 1 at q = (1/9, 0, −1/45), ×2, 24 cm⁻¹, 3.1 km/s, 38 ps, 2.0%. The modes nearest Γ also stand for the longer waves that the mesh misses, so their shares, and those of the lowest frequencies, depend on the mesh.", "It would be 7% higher without four-phonon scattering, the same with one isotope of each element, and the same by relaxation times, which treat every collision as resisting the flow. Tunnelling between modes gives 16% of it, or 0.49 W/(m K), which is left out of the shares of the heat above. Our own correction for the longest sound waves, which phono3py's mesh samples poorly, gives 14% of the conductivity. In grains of 100 nm, whose walls scatter every phonon, it is 2.36 W/(m K), or 77% as much. That includes 0.49 W/(m K) of tunnelling, which was calculated again with the walls' scattering added to the modes' widths. Of the heat in those grains, tunnelling aside, half is carried below 68 cm⁻¹ and nine tenths below 197, and the lowest three branches carry 54%. With tunnelling, the conductivity within such a grain is 2.26 W/(m K) along a, 2.26 along b and 2.40 along c. Tunnelling isn't calculated again for the mean values without four-phonon scattering and with one isotope of each element, but is held at 0.49 W/(m K).", "By the fitted force constants, the lowest optical mode at Γ is 81 cm⁻¹, with 49% of its kinetic energy on Ho, 36% on Sr and 12% on O; and the lowest mode of the waves that double the cell, at q = (1/2, 1/2, 1/2), is 57 cm⁻¹, with 55% of its kinetic energy on Sr, 22% on Ho and 14% on O (11% on O1). A mode can be low because its atoms are heavy, so these shares needn't show which atom is held most loosely.", "A separate calculation of its harmonic spectrum, by frozen waves, found no imaginary mode at its own wavevectors."]}, "run_times": {"this_property": ["Drawing of randomly displaced supercells: 2 s on 4 vCPUs (AMD EPYC).", "Our DFT code, r²SCAN+U single point, 66 runs (spin-polarised): from 30 s (60 atoms, 6 k-points) to 8.2 min (100 atoms, 12 k-points) on 16 vCPUs, summing to 1.8 h.", "Our DFT code, r²SCAN+U single point, 3 runs (100 atoms, spin-polarised): from 18 min to 41 min (both of those: 6 k-points) on 32 vCPUs (Intel Xeon), summing to 97 min.", "Our DFT code, r²SCAN+U single point, 5 runs (6 k-points, spin-polarised): from 3.5 min (80 atoms) to 14 min (100 atoms) on 16 vCPUs (AMD EPYC), summing to 32 min.", "Our DFT code, r²SCAN+U single point, with its SCF unconverged, 2 runs (100 atoms, spin-polarised): 12 min (6 k-points) and 17 min (2×2×2 k-mesh) on 16 vCPUs (AMD EPYC).", "Our DFT code, PBEsol+U single point, 4 runs (20 atoms, spin-polarised): from 11 s (24 k-points, light settings) to 26 s (36 k-points) on 4 vCPUs (AMD EPYC), summing to 75 s.", "Our DFT code, PBEsol+U single point (20 atoms, 150 k-points, spin-polarised): 25 s on 16 vCPUs (AMD EPYC).", "Our DFT code, PBEsol+U search for the lowest filling of the orbitals, 2 runs (20 atoms, 8 k-points, spin-polarised, light settings): 10 s to 2.1 min each on 4 vCPUs (AMD EPYC).", "Our DFT code, PBEsol+U relaxation (20 atoms, 36 k-points, spin-polarised, 8 steps): 66 s on 16 vCPUs (AMD EPYC).", "Our DFT code, PBEsol+U single point with band energies, 3 runs (20 atoms, 150 k-points, spin-polarised): from 24 s (bands at 20 k-points) to 38 s (bands at 98 k-points) on 16 vCPUs (AMD EPYC), summing to 92 s.", "Our DFT code, PBEsol+U DFPT permittivity and Born charges with their ground state (20 atoms, 90 k-points, 360-point k-mesh for the field's response in a reduced basis, spin-polarised): 6.0 min on 16 vCPUs (AMD EPYC).", "phono3py and FourPhonon, phonon Boltzmann transport with three-phonon scattering and randomly sampled four-phonon processes, after a fit of force constants to given forces (20 atoms, 405 three-phonon q-points): 5.5 min on 16 vCPUs (Intel Xeon).", "Together these used 100 vCPU-hours."]}}